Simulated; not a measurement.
{"subject": "MgZnO₂ with Ce on 3.12% of the Zn sites (6.6×10²⁰ cm⁻³)", "series": ["Dopants on 3.12% of the Zn sites of MgZnO₂ (6.6×10²⁰ cm⁻³)", "Ce on Zn in MgZnO₂"], "host": {"name": "MgZnO₂", "space_group": "Pmc2_1", "conventional_vectors_ang": {"a": [-3.265, 0.0, 0.0], "b": [0.0, 5.614, 0.0], "c": [0.0, 0.0, -5.153]}, "about": "Its lattice was relaxed beforehand in our DFT code, with r²SCAN. It's an ordered model of an alloy whose real crystals are usually disordered.", "conduction_edge_at": "Γ", "valence_edge_at": "Γ"}, "cell": {"about": "One neutral dopant in a periodic cell with the undoped lattice, so the dopants form an ordered array, all of them substitutional, with no pairs, clusters or compensating defects. It doesn't show whether so much can be dissolved, or how much of it would be active in a real sample. In particular, one neutral dopant can't form a negative DX centre by taking another's electron.", "formula": "Mg32Zn31O64Ce", "nearest_dopants_apart_ang": 12.2, "vectors_ang": [[6.529, 0.0, 10.305], [6.529, 0.0, -10.305], [6.529, 11.228, 0.0]]}, "structure": {"method": "r²SCAN in VASP 6.6.1 (our patched build), on a k-mesh of 3×3×3, through Γ, with our own optimiser. PBEsol first relaxed 6 starts with no symmetry in a cell of 64 atoms: the dopant on its site, with its neighbours moved out or in, with a bond broken in either of two ways, and shaken. r²SCAN then relaxed the lowest few there, each with the symmetry that it nearly had, and the best once more with no symmetry and a bond stretched. That search was repeated in a cell of 32 atoms, where free electrons cost more, and its best form, if new, was tried too. The lowest, and up to five others that might be lower at this concentration, were then relaxed in this cell. A form with less symmetry is taken only if it's lower by about 0.03 eV. In r²SCAN, a dopant whose valence differs from the replaced atom's began with a moment, and unless one is given lost it, or was lower without it. A hybrid's own relaxation, which wasn't run, might trap a carrier that this leaves free.", "known_error": "The search can miss a lower form for a dopant with two or more spare electrons. ", "site": "Zn site, beside 4 O", "point_group": "m", "keeps_the_site's_symmetry": true, "dopant's_move_ang": 0.11, "bonds_ang": ["O 2.219", "O 2.220", "O 2.220", "O 2.261"], "moment_bohr_magnetons": 1.01, "the_replaced_atom's_bonds_ang": ["O 1.972", "O 1.983", "O 1.983", "O 1.991"], "atoms_near_the_dopant_ang": ["Ce 0.000 0.000 0.000", "O 0.000 2.141 0.581", "O 1.829 -1.103 0.608", "O -1.829 -1.103 0.608", "O 0.000 -0.050 -2.261", "O 0.000 -0.044 2.890", "Zn 0.000 1.944 2.592", "Mg -1.709 -1.010 2.586", "Mg 1.709 -1.010 2.586", "Zn 0.000 1.896 -2.753", "Mg 1.675 2.896 -0.091", "Mg -1.675 2.896 -0.091", "Zn 3.358 -0.035 -0.116", "Zn -3.358 -0.035 -0.116", "Mg -1.664 -0.979 -2.778", "Mg 1.664 -0.979 -2.778", "Mg -1.682 -2.936 -0.093", "Mg 1.682 -2.936 -0.093", "O 3.234 1.850 0.462", "O -3.234 1.850 0.462", "O 0.000 -3.741 0.497", "O -1.616 2.800 -2.053", "O 1.616 2.800 -2.053", "O -1.628 -2.802 -2.053", "O 1.628 -2.802 -2.054", "O 3.251 -0.051 -2.104", "O -3.251 -0.051 -2.104"]}, "lattice_strain": {"method": "r²SCAN in VASP 6.6.1 (our patched build): the doped cell's stress, less the undoped cell's and corrected for the plane waves' cutoff and the forces left on its atoms, over the host's stiffness. This is the strain that would free the cell, to first order, averaged over the dopant's orientations. It includes the free carriers' own effect. The bands below are at the undoped lattice, and the gap's further change is the undoped host's under this strain, in r²SCAN.", "known_error": "Against measured lattices, for 17 dopants in Si, Ge, diamond, GaAs, GaSb and two oxides, the median error in the strain over the dopants' density was 0.25 Å³, or 9%, with every sign right, which passed our check. In those oxides, Nb's in SrTiO₃ was 1% too large, and Sn's in In₂O₃ 37% too small. It has no layered host.", "mean_linear_strain_percent": 0.409, "by_axis_percent": {"along a": 0.341, "along b": 0.592, "along c": 0.295}, "linear_strain_over_the_dopants'_density_ang3": 6.19, "gap's_further_change_eV": -0.04}, "bands": {"method": "Each method is a self-consistent run in VASP 6.6.1 (our patched build) on the structure above, with a Gaussian smearing of 0.08 eV and no spin–orbit coupling. Our own script unfolds its orbitals by projecting them on the host's Bloch states. A doped cell's band edge is where most of the weight of the host's edge state has gone, so the dopant's own states may lie in the gap beyond it. Where the dopant splits degenerate states, an edge or valley is the mean of those that fold onto one k-point of the cell. Changes are from the same cell with no dopant, and an edge's own shift is against the mean potential at the cores of the host's atoms beyond the dopant's neighbours. A share on an atom is that of the weight within all the atoms' spheres. Carriers count as free where over half of their orbital (or 35%, if that gives a whole number of them) lies on the host's few states nearest the edge, or nearly all on its nearest dozen, and the edge itself holds some. Two filled orbitals that share one such state evenly count as one. The plane waves reach 430 eV, with the PAW files Ce_GW, Mg_GW, O_GW and Zn_GW. The undoped host's Fermi surface for that many carriers comes from fine k-meshes of its primitive cell, in the same method, at 0 K, and gives the rigid bands' values. The unfolded band's shift and slope at one pair of k-points then give the values with the dopant, and those with the same carriers in a uniform background in its place. Those points lie away from the array's Bragg planes, on HSE06's surface for the nearest of 0.5, 1, 2 or 3 carriers in the cell. An ordered array also slows an orbital just by mixing in the host's states that it folds nearby, as a random alloy wouldn't. So the slope is divided by that which the same mixture of up to 14 of the nearest would have in the rigid bands. The Fermi level and the edges keep the array's repulsion between those states, except among nearly level ones, whose mean is taken. The optical mass is ne²/ε₀ωp², with ωp unscreened, so a measured plasma edge lies lower by about √ε∞. It has no enhancement by phonons. None of these functionals has the carriers' dynamical screening, which narrows a real doped crystal's gap, and only the hybrid has part of their exchange. The absorption edge is the lowest vertical transition that the carriers don't block, whether or not it's allowed, with no excitons or band tails. The band that holds no carriers is taken to shift as its edge does. The array folds host states near the conduction edge onto each other, and the dopant's self-consistent potential mixes them. The scattering potential is the root-mean-square matrix element between those that first become nearly level, about 0.78 eV from the edge and 0.56 Å⁻¹ apart, times the cell's volume. Where a second band is nearly level at the same wavevector, the mean includes the element with it too, which may be zero by symmetry. In the Born approximation the rate of scattering between them goes as its square. It isn't a mobility, and says nothing of scattering between other states. It's left out where the dopant mixes them strongly with further levels. Levels are from the doped cell's valence edge, and their ranges are over the k-points that were run. The dopant's own are the states with over a quarter of their weight on it, within the energies that were looked at.", "known_error": "The masses missed our check against measured plasma energies: for 10 pairs of host and dopant, HSE06's median error was 32%, and the meta-GGAs' 19 to 34%. In HSE06, Mo in In₂O₃ got no mass, and counts as a miss. P in Ge was within 1%, Sn in In₂O₃ about 10% too light, C in GaAs 45% too heavy, and Nb in SrTiO₃ 65% too light. Two labs' masses for Al in ZnO themselves differ by a factor of 1.8. The rise of the absorption edge, or of the Fermi level over the valence edge, missed our check: for 10 donors in oxides and GaN, HSE06's was always above the measured one, by a median of 0.24 eV, or 82%, and the meta-GGAs' by 0.23 to 0.29 eV. It had the right order in 39 of the 41 pairs of one lab's samples that differ by over 0.05 eV. The gap's narrowing by carriers missed our check: for Si in β-Ga₂O₃ and Zn in GaAs, HSE06 gave only about 12% of that inferred from measurements, and the meta-GGAs about 5%. Which of a dopant's carriers are bound, and its own levels, weren't checked against measurements, and one dopant in a cell can't be a mixture of charge states. Mo on 6.25% of In₂O₃'s In sites has no free electrons here in HSE06, though measured Mo-doped films have 2 to 5×10²⁰ cm⁻³. In our tests on F in ZnO and Al in Si, a cutoff of 620 eV with finer grids moved the meta-GGAs' change of gap, Fermi level and mass by at most 1%. For Al in 54 atoms of Si, a finer k-mesh moved HSE06's by 3%, 1% and under 1%. The array's shape matters. For 147 dopants in two shapes of cell, scaled to one concentration, r²SCAN's change of gap differed by a median of 0.012 eV (28% of it), and for one in ten by over 0.04 eV, or more than its own size. Between two shapes of cell, for 120 donors and acceptors in r²SCAN, the dopant's effect on the Fermi level differed by a median of 0.006 eV (2% of its depth), and for one in ten by over 0.04 eV (9%). Its effect on the mass differed by under 4% of the mass for nine in ten. ", "r²SCAN, a meta-GGA": {"k_mesh": "3×3×3, through Γ", "spin": "It was started with a moment, and the array's moments are all parallel. An edge's level is the two spins' mean.", "outcome": "Each dopant gives 1 free electron to the host's conduction band, or 6.6×10²⁰ cm⁻³.", "moment_bohr_magnetons": {"cell": 1.01, "in_the_dopant's_sphere": 0.88, "in_its_neighbours'": -0.04}, "undoped_gap_eV": 2.659, "gap_change_eV": 0.021, "conduction_edge": {"shift_eV": 0.002, "weight_kept_percent": 94, "on_the_dopant_percent": 2.4, "minority_spin_over_majority_eV": 0.011}, "valence_edge": {"shift_eV": -0.019, "weight_kept_percent": 94, "on_the_dopant_percent": 0.0, "split_in_the_majority_spin_between": [{"shift_eV": -0.079, "weight_percent": 35}, {"shift_eV": 0.024, "weight_percent": 57}], "minority_spin_over_majority_eV": 0.0}, "free_electrons": {"undoped_with_rigid_bands": {"fermi_level_above_the_conduction_edge_eV": 0.752, "absorption_edge's_rise_eV": 0.757, "optical_mass_in_electron_masses": 0.438, "optical_mass_by_axis": {"along a": 0.429, "along b": 0.448, "along c": 0.439}, "unscreened_plasma_energy_eV": 1.44, "states_at_the_fermi_level_per_eV_cm3": 1.6e+21}, "rigid_bands'_change_with_spin_orbit_coupling": {"fermi_level's_depth_eV": 0.0, "optical_mass_percent": 0}}, "scattering_potential_for_electrons_eV_ang3": 70.0, "dopant's_own_levels": [{"shell": "f", "lies": "in the conduction band", "spin": "majority", "mean_eV": 3.15, "range_eV": [3.1, 3.19], "filled_percent": 100, "on_the_dopant_percent": 85}, {"shell": "f", "lies": "in the conduction band", "spin": "majority", "mean_eV": 4.65, "range_eV": [3.98, 5.12], "filled_percent": 0, "on_the_dopant_percent": 83}, {"shell": "f", "lies": "in the conduction band", "spin": "minority", "mean_eV": 5.08, "range_eV": [4.55, 5.34], "filled_percent": 0, "on_the_dopant_percent": 80}, {"shell": "f", "lies": "in the conduction band", "spin": "minority", "mean_eV": 5.82, "range_eV": [5.6, 6.49], "filled_percent": 0, "on_the_dopant_percent": 50}, {"shell": "d", "lies": "in the conduction band", "spin": "majority", "mean_eV": 6.04, "range_eV": [5.95, 6.16], "filled_percent": 0, "on_the_dopant_percent": 45}], "energies_looked_at_eV": [-1.1, 6.2], "notes": ["We couldn't follow the unfolded band at the sampled k-points, where the dopant mixes strongly with it or another band crosses it, so it's given no Fermi level or mass."]}, "TASK, a meta-GGA made for band gaps": {"k_mesh": "3×3×3, through Γ", "spin": "It was started with a moment, and the array's moments are all parallel. An edge's level is the two spins' mean.", "outcome": "Each dopant gives 1 free electron to the host's conduction band, or 6.6×10²⁰ cm⁻³.", "moment_bohr_magnetons": {"cell": 1.03, "in_the_dopant's_sphere": 0.96, "in_its_neighbours'": -0.05}, "undoped_gap_eV": 3.782, "gap_change_eV": -0.019, "conduction_edge": {"shift_eV": -0.036, "weight_kept_percent": 89, "on_the_dopant_percent": 6.1, "minority_spin_over_majority_eV": 0.026}, "valence_edge": {"shift_eV": -0.018, "weight_kept_percent": 94, "on_the_dopant_percent": 0.0, "split_in_the_majority_spin_between": [{"shift_eV": -0.075, "weight_percent": 36}, {"shift_eV": 0.026, "weight_percent": 56}], "minority_spin_over_majority_eV": 0.0}, "free_electrons": {"with_the_dopant": {"fermi_level_above_the_conduction_edge_eV": 0.652, "fermi_level_above_the_valence_edge_eV": 4.415, "absorption_edge's_rise_eV": 0.638, "optical_mass_in_electron_masses": 0.505, "unscreened_plasma_energy_eV": 1.34}, "undoped_in_a_uniform_background": {"gap_change_eV": -0.048, "fermi_level_above_the_conduction_edge_eV": 0.691, "absorption_edge's_rise_eV": 0.648, "optical_mass_in_electron_masses": 0.456, "unscreened_plasma_energy_eV": 1.41}, "undoped_with_rigid_bands": {"fermi_level_above_the_conduction_edge_eV": 0.687, "absorption_edge's_rise_eV": 0.691, "optical_mass_in_electron_masses": 0.458, "optical_mass_by_axis": {"along a": 0.446, "along b": 0.473, "along c": 0.458}, "unscreened_plasma_energy_eV": 1.41, "states_at_the_fermi_level_per_eV_cm3": 1.6e+21}}, "band_at_the_fermi_surface": {"slope_over_the_undoped_band's": 0.91, "with_only_the_seven_nearest_put_down_to_the_array": 0.91, "with_the_array's_own_slowing": 0.9, "weight_kept_percent": 84, "on_the_dopant_percent": 14.0, "mostly_in_its_shell": "f", "on_the_replaced_atom_when_undoped_percent": 1.1}, "scattering_potential_for_electrons_eV_ang3": 88.0, "dopant's_own_levels": [{"shell": "f", "lies": "in the conduction band", "spin": "majority", "mean_eV": 3.9, "range_eV": [3.9, 3.91], "filled_percent": 100, "on_the_dopant_percent": 99}, {"shell": "f", "lies": "in the conduction band", "spin": "majority", "mean_eV": 4.55, "range_eV": [4.41, 4.59], "filled_percent": 3, "on_the_dopant_percent": 60}, {"shell": "f", "lies": "in the conduction band", "spin": "majority", "mean_eV": 5.07, "range_eV": [4.72, 5.55], "filled_percent": 0, "on_the_dopant_percent": 88}, {"shell": "f", "lies": "in the conduction band", "spin": "minority", "mean_eV": 5.86, "range_eV": [5.49, 6.33], "filled_percent": 0, "on_the_dopant_percent": 82}, {"shell": "d", "lies": "in the conduction band", "spin": "majority", "mean_eV": 6.85, "range_eV": [6.77, 6.97], "filled_percent": 0, "on_the_dopant_percent": 47}, {"shell": "d", "lies": "in the conduction band", "spin": "minority", "mean_eV": 7.24, "range_eV": [7.1, 7.38], "filled_percent": 0, "on_the_dopant_percent": 45}], "energies_looked_at_eV": [-1.1, 7.3]}, "LAK, a meta-GGA made for gaps and bonding": {"k_mesh": "3×3×3, through Γ", "spin": "It was started with a moment, and the array's moments are all parallel. An edge's level is the two spins' mean.", "outcome": "Each dopant gives 1 free electron to the host's conduction band, or 6.6×10²⁰ cm⁻³.", "moment_bohr_magnetons": {"cell": 1.01, "in_the_dopant's_sphere": 0.99, "in_its_neighbours'": -0.04}, "undoped_gap_eV": 2.854, "gap_change_eV": 0.028, "conduction_edge": {"shift_eV": 0.01, "weight_kept_percent": 92, "on_the_dopant_percent": 4.1, "minority_spin_over_majority_eV": 0.014}, "valence_edge": {"shift_eV": -0.019, "weight_kept_percent": 94, "on_the_dopant_percent": 0.0, "split_in_the_minority_spin_between": [{"shift_eV": -0.076, "weight_percent": 36}, {"shift_eV": 0.025, "weight_percent": 56}], "minority_spin_over_majority_eV": 0.0}, "free_electrons": {"with_the_dopant": {"fermi_level_above_the_conduction_edge_eV": 0.714, "fermi_level_above_the_valence_edge_eV": 3.597, "absorption_edge's_rise_eV": 0.746, "optical_mass_in_electron_masses": 0.461, "unscreened_plasma_energy_eV": 1.41}, "undoped_in_a_uniform_background": {"gap_change_eV": -0.004, "fermi_level_above_the_conduction_edge_eV": 0.741, "absorption_edge's_rise_eV": 0.74, "optical_mass_in_electron_masses": 0.44, "unscreened_plasma_energy_eV": 1.44}, "undoped_with_rigid_bands": {"fermi_level_above_the_conduction_edge_eV": 0.74, "absorption_edge's_rise_eV": 0.744, "optical_mass_in_electron_masses": 0.44, "optical_mass_by_axis": {"along a": 0.431, "along b": 0.449, "along c": 0.441}, "unscreened_plasma_energy_eV": 1.44, "states_at_the_fermi_level_per_eV_cm3": 1.6e+21}}, "band_at_the_fermi_surface": {"slope_over_the_undoped_band's": 0.96, "with_only_the_seven_nearest_put_down_to_the_array": 0.96, "with_the_array's_own_slowing": 0.95, "weight_kept_percent": 92, "on_the_dopant_percent": 6.2, "mostly_in_its_shell": "f", "on_the_replaced_atom_when_undoped_percent": 1.0}, "scattering_potential_for_electrons_eV_ang3": 72.0, "dopant's_own_levels": [{"shell": "f", "lies": "in the conduction band", "spin": "majority", "mean_eV": 3.06, "range_eV": [3.05, 3.06], "filled_percent": 100, "on_the_dopant_percent": 99}, {"shell": "f", "lies": "in the conduction band", "spin": "majority", "mean_eV": 4.43, "range_eV": [4.05, 4.83], "filled_percent": 0, "on_the_dopant_percent": 80}, {"shell": "f", "lies": "in the conduction band", "spin": "majority", "mean_eV": 5.35, "range_eV": [5.16, 5.52], "filled_percent": 0, "on_the_dopant_percent": 84}, {"shell": "f", "lies": "in the conduction band", "spin": "minority", "mean_eV": 5.47, "range_eV": [4.76, 6.59], "filled_percent": 0, "on_the_dopant_percent": 77}, {"shell": "d", "lies": "in the conduction band", "spin": "majority", "mean_eV": 6.16, "range_eV": [6.06, 6.43], "filled_percent": 0, "on_the_dopant_percent": 47}], "energies_looked_at_eV": [-1.1, 6.4]}, "no_result": {"HSE06": "It wasn't run in this cell."}, "agreement": "The methods agree on the number of free carriers. At the undoped lattice the gap widens in r²SCAN and LAK, and narrows in TASK. Against the rigid bands', the optical mass rises in TASK, and changes by no more than 8% in LAK. That difference may be due to the correction for the array, rather than to the functionals."}, "run_times": ["PBEsol relaxation of a doped cell in VASP, 12 runs (32 to 64 atoms): 241 to 3,352 s each on 8 vCPUs (AMD EPYC, Intel Xeon).", "r²SCAN relaxation of a doped cell in VASP, 10 runs (32 to 128 atoms): 1,308 to 15,630 s each on 32 vCPUs (AMD EPYC, Intel Xeon).", "r²SCAN bands of the doped cell in VASP (128 atoms): 3,934 s on 32 vCPUs (AMD EPYC).", "r²SCAN bands of the undoped cell in VASP (128 atoms): 1,611 s on 32 vCPUs (AMD EPYC).", "TASK bands of the doped cell in VASP (128 atoms): 5,171 s on 32 vCPUs (AMD EPYC).", "TASK bands of the undoped cell in VASP (128 atoms): 2,037 s on 32 vCPUs (AMD EPYC).", "TASK bands of the undoped cell with carriers in a uniform background in VASP (128 atoms): 1,619 s on 32 vCPUs (AMD EPYC).", "LAK bands of the doped cell in VASP (128 atoms): 4,203 s on 32 vCPUs (AMD EPYC).", "LAK bands of the undoped cell in VASP (128 atoms): 1,264 s on 32 vCPUs (AMD EPYC).", "LAK bands of the undoped cell with carriers in a uniform background in VASP (128 atoms): 1,695 s on 32 vCPUs (Intel Xeon).", "r²SCAN stress of the doped cell in VASP (128 atoms): 6,591 s on 32 vCPUs (AMD EPYC).", "r²SCAN stress of the undoped cell in VASP (128 atoms): 3,729 s on 32 vCPUs (AMD EPYC)."]}